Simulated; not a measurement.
{"formula": "BaSn2O3", "space_group": "Cmcm", "property": "Mössbauer parameters", "of": {"nucleus": "119Sn"}, "method": {"name": "r²SCAN", "program": "dft", "known_error": "In our tests its isomer shifts missed 27 measured ones by 0.12 mm/s on average, and its splittings were typically a quarter off, and too large for tin(II)."}, "notes": ["The parameters are for atoms at rest. Velocities are for the γ ray of 23.87 keV. The splitting has the sign of eQVzz, for the excited level's tabulated quadrupole moment Q of −132 mb (Stone, IAEA, INDC(NDS)-0833, 2021).", "The isomer shift is against CaSnO₃ or SnO₂, from the density at the nucleus by a straight line that is fitted to the measured shifts of 27 sites. How well it ranks similar crystals hasn't been tested.", "Spin–orbit coupling is left out, which can move the gradients at and beside Sn. In our tests it moved some heavy elements' by next to nothing, and Bi's in Bi₂Se₃ by over half."], "caution": "The crystal's structure or ground state is in some doubt; see the notes after the results.", "values": {"sites": {"Sn": {"isomer_shift_mm_per_s": 2.27, "quadrupole_splitting_mm_per_s": 2.2, "Vzz_1e21_V_per_m2": -25.8, "asymmetry": 0.43, "Vzz_axis": "at 68° to its shortest bond (to O)"}}}, "structure": {"cell": {"a": 6.272, "b": 9.735, "c": 8.184}, "sites": [["Ba", "4c", 0, -0.0011, 0.25], ["Sn", "8f", 0, 0.3369, 0.5047], ["O", "4c", 0, 0.7068, 0.25], ["O", "8e", 0.2829, 0, 0]], "relaxed_in": "r²SCAN", "starting_structure": "a calculated one from the Open Quantum Materials Database"}, "ground_state": {"method": "r²SCAN", "program": "dft", "energy_above_hull_meV_per_atom": 88, "magnetic_order": "none"}, "notes_on_the_results": {"notes": ["By Löwdin's projections, Sn's valence shell holds 1.43 s and 1.66 p electrons, of which the p orbital along the axis of Vzz holds 0.77 electrons, and the two across it 0.45 each on average. These counts move charge from anions to cations, so they compare only between sites with like neighbours, and to about 0.03 electron. In our tests such counts followed large changes of a gradient, but not always those of about 10%. In a few test crystals an s electron was worth about +3.6 mm/s of shift, and a p electron −0.4.", "The remaining notes are on the crystal's structure and ground state.", "Another structure of this formula, one from OQMD in space group C2/c, lies 5 meV per atom below the crystal.", "At its size, the gap in r²SCAN is typically 20 to 40% too narrow, by our tests, and can be under half the real one."]}, "run_times": {"this_property": ["r²SCAN single point with electric field gradients (12 atoms, 144 k-points): 20 s on 4 vCPUs (Intel Xeon).", "r²SCAN single point (12 atoms, 144 k-points): 28 s on 4 vCPUs (Intel Xeon).", "Together these used 3.2 vCPU-minutes."]}}